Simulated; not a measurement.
{"formula": "Ca(OH)2", "space_group": "P-3m1", "property": "the formation energy and the cohesive energy", "method": {"name": "the RPA on formation and cohesion, starting from the crystal as relaxed in r²SCAN+rVV10", "program": "VASP 6.6.1", "as_run": ["VASP calculated the energy by the RPA, with exact exchange, on r²SCAN's orbitals, for the structure that r²SCAN+rVV10 relaxed, and moved no atom."], "by_quantity": ["formation energy, cohesive energy: RPA"], "in_general": "Exact exchange plus correlation in the random-phase approximation (RPA), on r²SCAN's orbitals, for the relaxed crystal, its elements and most free atoms, without vibrations. It takes metals and magnets. In our tests it missed 41 measured formation enthalpies by 0.05 eV per atom on average, and r²SCAN by 0.07. Twelve light insulators' cohesive energies were 0.1 to 0.4 eV per atom below the measurements in Goldzak et al. (2022). VASP gives the exchange and correlation energies. In a second check, our DFT code repeats them for the crystal and most elements, but no free atom. Our own scripts combine and extrapolate runs with several cutoffs, k-meshes, boxes and frozen cores.", "caveats": ["In our tests the RPA bound most nonmagnetic oxides and fluorides too weakly, usually by under 0.1 eV per atom, and at worst by about 0.2.", "The error is judged from the changes with the k-mesh and from tests against a second program. The cohesive energy's error also has an allowance for the free atoms, which is largest, and partly a guess, for an open d shell. Both errors leave out the RPA's own error.", "The RPA's orbitals, r²SCAN's and not PBEsol's, were chosen here partly because they matched measured energies and volumes slightly better, in tests that may have included this crystal."]}, "notes": ["VASP calculated the energy by the RPA, with exact exchange, on r²SCAN's orbitals, for the structure that r²SCAN+rVV10 relaxed, and moved no atom."], "values": {"formation_energy_by_the_RPA_in_eV_per_atom": -2.02, "cohesive_energy_by_the_RPA_in_eV_per_atom": 4.24}, "structure": {"cell": {"a": 3.568, "c": 4.762}, "sites": [["Ca", "1a", 0, 0, 0], ["O", "2d", "1/3", "2/3", 0.2402], ["H", "2d", "1/3", "2/3", 0.4426]], "relaxed_in": "r²SCAN+rVV10", "starting_structure": "a measured one from the Crystallography Open Database"}, "notes_on_the_results": {"notes": ["Formation energy by the RPA: −2.02 ± 0.03 eV per atom, from fcc Ca (space group Fm-3m), O₂ molecules and H₂ molecules, whose energies were found beforehand. Solid Ca is as r²SCAN+rVV10 relaxed it.", "r²SCAN+rVV10 itself gives a formation energy of −2.052 eV per atom. In our tests the RPA bound most nonmagnetic oxides and fluorides too weakly, usually by under 0.1 eV per atom, and at worst by about 0.2.", "Cohesive energy by the RPA: 4.24 ± 0.05 eV per atom, from free atoms, without zero-point motion. For comparison, it gives 1.56 for fcc Ca, 2.46 for O₂ molecules and 2.32 for H₂ molecules, in eV per atom.", "r²SCAN+rVV10 itself gives a cohesive energy of 4.57 eV per atom. On the same structure as the RPA, exact exchange alone gives 2.9 eV per atom.", "The error is judged from the changes with the k-mesh and from tests against a second program. The cohesive energy's error also has an allowance for the free atoms, which is largest, and partly a guess, for an open d shell. Both errors leave out the RPA's own error. Between two forms of one formula the elements cancel, which usually leaves an error of 0.01 to 0.025 eV per atom. The calculations went as far as 48 k-points for Ca(OH)₂."], "on_the_method": {"uncertainty_of_the_calculation": {"formation energy": "0.03 eV per atom", "cohesive energy": "0.05 eV per atom"}}}, "run_times": {"this_calculation": ["Choice of k-meshes: 1 s on 4 vCPUs (Intel Xeon).", "VASP, r²SCAN ground state, 4 runs (5 atoms): from 9 s (3×3×3 k-mesh) to 37 s (12×12×12 k-mesh) on 16 vCPUs, summing to 70 s.", "VASP, RPA@r²SCAN total energy with its ground state (5 atoms, 3×3×3 k-mesh, 540 eV cutoff, all bands, 360 eV response cutoff): 6.7 min on 16 vCPUs (AMD EPYC).", "VASP, RPA@r²SCAN total energy at reduced cutoffs with its ground state, 2 runs (5 atoms, 400 eV cutoff, bands to 220 eV, 150 eV response cutoff): 31 s (3×3×3 k-mesh) and 39 s (48 k-points) on 16 vCPUs (AMD EPYC).", "Together these used 2.4 vCPU-hours."]}}